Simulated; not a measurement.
{"step": "AlH(CH3)2Cl* → AlH(CH3)2* + Cl*", "face": "RhAl(110)", "about": "Part of a network of reactions for the thermal atomic layer deposition of RhAl on itself. The slab was cut from the crystal at rev-vdW-DF2's lattice (a = 2.990 Å), and is 6.4 Å thick, with its lowest 50% of atoms held and Al and Rh outermost. In rev-vdW-DF2 it had the lowest surface energy of 8 endings of 5 low-index faces that aren't polar, each in its smallest cell, at chemical potentials midway between those of the film's equilibria with its two neighbouring solids. In rev-vdW-DF2's tests of this slab with Cl, CO and an adatom, a finer k-mesh than the energies' moved an energy of adsorption by up to 0.04 eV (2.3%), a wider cell (where the site was the same) by 0.009 eV (0.5%), and more held layers by 0.06 eV (3.7%), where the percentages are of those energies' mean size.", "method": "Plane-wave PAW DFT in our DFT code. rev-vdW-DF2 made the structures and vibrations, from starts that learned potentials proposed, and r²SCAN+rVV10, optB88-vdW and RPBE are single points on those structures. optB88-vdW is close kin to rev-vdW-DF2, so their agreement shows little, and RPBE has no dispersion, so it binds large fragments too weakly. A star marks what is adsorbed. Each fragment is alone in its cell on a clean face, where a film that grows is crowded and rough. Energies are electronic, with no zero-point energy unless they say so. The slab is Al32Rh32, with its lowest 32 atoms held, in a cell of 1.01 nm² by 25 Å, with a dipole correction. Its k-mesh is 2×2 shifted for structures and 3×3 for energies, which are extrapolated from a Gaussian smearing of 0.2 eV. Each energy had a search for lower electronic states. rev-vdW-DF2's also tested for a magnet, and the other methods have spin only where it found one. Wavenumbers are with the slab held still, so by the reduced mass the stretch of a bond to one of its atoms is too low, by up to about half where that atom is much the lighter. Reactants and products are each at their lowest found, and apart, from runs that aren't among those timed here. For a metal complex that any cycle doses, a whole silane, H2, O2, O3 and N2O, that is only among the forms in which it lands from the gas. Atoms count as bonded within 1.22 times the sum of their covalent radii plus 0.1 Å, and hollows of different stacking aren't told apart.", "search": "The learned potential PET-MAD began 18 scans and 40 guesses with the bonds half made, and refined the lowest, which it also tried at 24 other places. Another learned potential climbed from 32 copies of the lowest tops. A second search began from a low pose of AlH(CH3)2Cl* that DFT had relaxed, and DFT also tried pulling that apart. DFT tried 2 of the lowest paths, and a lower one may exist. Moves between sites and conformers are taken to be faster than the step. One calculator jumped between all these structures, which is the likely cause of any warning on its trajectory's energy.", "known_errors": ["Against 15 barriers of small molecules on Ru, Rh, Ir and NiAl, derived from measurements (three are those of functionals that match molecular beams, one of them RPBE), the mean absolute error was 0.41 eV (46% of the mean size) in rev-vdW-DF2, 0.50 (55%) in r²SCAN+rVV10, 0.35 (39%) in optB88-vdW and 0.16 (18%) in RPBE. On average rev-vdW-DF2 put the 7 from the gas 0.56 eV (77%) too low, the 5 splittings on the surface 0.29 eV (31%) too low and the 3 recombinations 0.28 eV (22%) too high. In rev-vdW-DF2, 29 differences between them of over 0.2 eV (0.87 on average) were 58% off, and 86% had the right sign. So rev-vdW-DF2 missed our pass mark (0.2 eV and 25%, with differences under 50% off and 85% right in sign). RPBE met it. Trends between faces are barely tested. No measured case had a halogen, a precursor or a large ligand, or was on Mo or a silicide.", "In all 26 whole reactions that were checked against tabulated enthalpies (of metal halides, carbonyls and RuO₄), all four methods put the way from the gaseous precursor to the film too far uphill, by a mean 1.6 to 1.9 eV a molecule (47% to 57% of the mean size). Their spread doesn't show this error, and how it's shared among the steps is unknown.", "A random 162 steps were searched again on PET-MAD alone, about three times as hard and from another seed. In rev-vdW-DF2 its top was over 0.1 eV lower (about 14% of a typical barrier) in 24, and that much higher in 11. Only 10 of the lower ones were converged saddles that lead to the products, and those were at most 0.5 eV lower.", "As a test of the program alone, VASP made r²SCAN+rVV10 single points on the same structures for 1099 steps of smaller fragments without spin. Its barriers differed from our DFT code's by a mean 0.004 eV (0.6% of their mean size), and by at most 0.03."], "outcome": "On the lowest proposed path DFT couldn't converge this step's saddle, so the barrier is only an estimate, which may be too high or too low. The top is no stationary point: DFT relaxed it with its reacting coordinates held where PET-MAD's path was highest, and with springs on any other bond within the adsorbate that was about to part. ", "reaction_energy_eV": {"rev-vdW-DF2": 0.05, "r²SCAN+rVV10": 0.08, "optB88-vdW": 0.01, "RPBE": -0.02, "range": "0.10 eV, of values near zero (0.07 eV without RPBE)", "signs": "too near zero to tell"}, "in_rev-vdW-DF2": {"apart": {"AlH(CH3)2Cl*": "Al to 2 Al and 2 Rh; C to 1 Rh; Cl to 1 Al; H to 1 Rh", "AlH(CH3)2*": "Al to 2 Al and 2 Rh; H to 1 Rh", "Cl*": "Cl to 1 Al and 2 Rh"}, "at_the_top": {"bonds_to_the_slab_Å": {"Al1–Rh(s)": [2.46, 2.52], "Al1–Al(s)": [2.79, 3.16], "C2–Rh(s)": [2.32], "Cl10–Al(s)": [2.35], "Cl10–Rh(s)": [2.64], "H11–Rh(s)": [1.65]}, "own_bonds_Å": {"Al1–C2": 2.18, "Al1–C6": 1.96, "Al1–H11": 1.89}, "bader_charge_e": -0.13, "bader_charges_e": {"Al1": 2.07, "C2": -0.54, "C6": -0.72, "Cl10": -0.68}, "work_function_eV": {"clean": 5.05, "with_it": 4.61}, "d_band_centre_of_the_bonded_atoms_when_clean_eV": -1.61, "largest_move_of_a_slab_atom_Å": 0.24, "wavenumbers_cm-1": "14 55 80 98 109 128 150 187 209 215 230 286 312 377 556 626 643 689 707 833 1180 1186 1372 1396 1398 1421 1721 2879 2926 2964 2994 2997 3015", "structure_Å": "Al1 0.00 0.00 1.95; C2 1.70 1.31 2.31; H3 2.05 0.45 2.91; H4 1.07 1.95 2.94; H5 2.61 1.90 2.14; C6 -0.81 0.00 3.73; H7 -1.77 -0.54 3.71; H8 -0.16 -0.52 4.46; H9 -0.99 1.01 4.11; Cl10 2.93 -2.13 1.92; H11 -0.33 -1.81 1.51; Al(s) -1.47 1.19 -0.10; Al(s) 2.05 -1.28 -0.08; Rh(s) -0.54 -1.32 -0.05; Rh(s) 1.18 1.16 0.05; Rh(s) 3.00 -3.74 -0.17"}}, "notes_on_the_results": {"doubts": ["AlH(CH3)2Cl* is 1.09 eV higher in rev-vdW-DF2 in the lowest pose found with no bond past the usual limit.", "AlH(CH3)2* is 0.44 eV higher in rev-vdW-DF2 in the lowest pose found with no bond past the usual limit."]}, "run_times": ["a search for a fragment's poses with the learned potential PET-MAD (75 atoms): 332 s on 16 vCPUs (Intel Xeon).", "a search for a step's saddles with the learned potential PET-MAD, 2 runs (75 atoms): 622 to 1,173 s each on 16 vCPUs (AMD EPYC).", "rev-vdW-DF2 search for a saddle and its ends in our DFT code, with the learned potential PET-MAD choosing the steps, 3 runs (75 atoms): 357 to 2,657 s each on 16 vCPUs (Intel Xeon).", "rev-vdW-DF2 relaxation of a slab in our DFT code (64 atoms): 21 s on 16 vCPUs (AMD EPYC).", "rev-vdW-DF2 single point on a slab in our DFT code, with a search for lower electronic states, 3 runs (64 to 75 atoms): 12 to 1,327 s each on 16 vCPUs (AMD EPYC, Intel Xeon).", "r²SCAN+rVV10 single point on a slab in our DFT code, with a search for lower electronic states, 2 runs (64 to 75 atoms): 72 to 115 s each on 16 vCPUs (AMD EPYC).", "optB88-vdW single point on a slab in our DFT code, with a search for lower electronic states, 2 runs (64 to 75 atoms): 21 to 44 s each on 16 vCPUs (AMD EPYC).", "RPBE single point on a slab in our DFT code, with a search for lower electronic states, 2 runs (64 to 75 atoms): 18 to 27 s each on 16 vCPUs (AMD EPYC).", "searches for saddles and their ends with a learned potential, and not DFT (75 atoms): 32 s on one shared H100.", "rev-vdW-DF2 force constants of an adsorbate by finite differences in our DFT code, 2 runs (75 atoms): 312 to 737 s each on 16 vCPUs (AMD EPYC, Intel Xeon)."]}